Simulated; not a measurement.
{"formula": "CsLuF4", "space_group": "Cmcm", "property": "refractive index and optical absorption", "method": {"name": "r²SCAN by independent particles, moved to HSE06's gap, without excitons, local fields, phonons or spin–orbit coupling", "program": "dft", "known_error": "In our tests on 54 crystals with direct gaps over 1.2 eV, it missed the refractive index measured below the gap by 3% on average, while Abbe numbers were about a quarter too high, and absorption near the edge was often only half the measured."}, "notes": ["r²SCAN puts lutetium's filled 4f level too high, so it may form the valence top here or mix into it, where a real crystal's doesn't.", "The onsets rest on HSE06's gap, which is too narrow in such halides, and leave out excitons, which lower a real edge and so take back part of that error. In our tests on five, that gap lay from 1.5 eV under the measured edge of absorption to 0.3 above it.", "The remaining notes are on the crystal's structure and ground state.", "r²SCAN puts Lu's filled 4f levels above fluorine's 2p band, so a fluoride's gap can be too narrow in r²SCAN. In our tests two Lu fluorides' gaps lay 1.2 to 1.3 eV under those with Y in place of Lu, against 0.2 to 0.3 in HSE06.", "The gap of a halide in r²SCAN is typically 25 to 35% too narrow, by our tests."], "caution": "Some of these results are doubtful; see the notes after them.", "values": {"refractive_index_at_long_wavelengths": 1.44, "electronic_permittivity": 2.07, "refractive_index_at_589_nm": 1.45, "refractive_index_at_589_nm_by_polarisation": {"along a": 1.44, "along b": 1.45, "along c": 1.44}, "birefringence_at_long_wavelengths": 0.014, "birefringence_at_589_nm": 0.015, "abbe_number": 97, "onset_of_direct_absorption_at_1_per_μm_eV": 8.41, "onset_above_band_gap_eV": 0.23, "onset_of_direct_absorption_at_10_per_μm_eV": 10.34, "direct_absorption_at_589_nm_per_μm": 0, "efficiency_of_an_ideal_solar_cell_0.5_μm_thick_by_direct_absorption_percent": 0.0}, "structure": {"cell": {"a": 4.315, "b": 14.035, "c": 8.429}, "sites": [["Cs", "4c", 0, 0.268, 0.25], ["Lu", "4a", 0, 0, 0], ["F", "4b", 0, 0.5, 0], ["F", "4c", 0, 0.0329, 0.25], ["F", "8f", 0, 0.1466, 0.5482]], "relaxed_in": "r²SCAN", "starting_structure": "a calculated one, made by putting other elements into a structure from the Materials Project or the Crystallography Open Database and relaxing it with the learned potential PET-OMat"}, "ground_state": {"method": "r²SCAN", "program": "dft", "energy_above_hull_meV_per_atom": 35, "magnetic_order": "none"}, "notes_on_the_results": {"notes": ["Every transition is moved up by 1.93 eV, which makes the least direct gap 8.22 eV, as in HSE06. The band gap in HSE06 is 8.18 eV, and without phonons nothing is absorbed between the two.", "The transition across r²SCAN's least direct gap, at Γ, is weak: its Kane energy 2|p|²/m is 0.37 eV, as a mean over polarisations (0.00 along a, 0.80 along b and 0.30 along c). That is summed over the 2 transitions within about 0.03 eV of the lowest. The first transition at that point whose mean Kane energy is 1 eV or more lies 2.10 eV higher.", "The polarisations' onsets lie close together: their spread, from where one reaches 1 per μm to where all do, is 0.05 eV.", "Up to 15 eV, the mean ε₂, smoothed by 0.1 eV, has peaks of 1.8 at 11.2 eV, 2.5 at 13.2 eV and 1.8 at 14.5 eV.", "Spin–orbit coupling, which is left out, narrows the least direct gap by 0.08 eV, and may move the onsets by as much."]}, "run_times": {"this_property": ["HSE06 single point with band energies (12 atoms, 36 k-points, bands at 4 k-points): 26 s on 16 vCPUs (Intel Xeon).", "r²SCAN single point with independent-particle optics (12 atoms, 80 k-points, 40-point k-mesh for the optics, 125 bands, k·p interpolation between the k-points): 3.2 min on 4 vCPUs (Intel Xeon).", "r²SCAN single point with independent-particle optics (12 atoms, 80 k-points, 1 k-point for the optics, 42 empty bands): 31 s on 4 vCPUs (Intel Xeon).", "Together these used 22 vCPU-minutes."]}}